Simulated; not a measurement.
{"formula": "BaZnBi2", "space_group": "I4/mmm", "property": "vacancy", "of": {"defect": "Bi vacancy", "site": ["Bi", "4c", 0, 0.5, 0], "charge": 0}, "method": {"name": "r²SCAN+rVV10 supercell, relaxed in a fixed cell", "program": "dft", "known_error": "In 25 pure metals the vacancy's energy was 0.3 eV from the measured one on average and up to 1.1 eV off; no alloy or metallic compound was checked, and of magnetic compounds only two oxides, whose O vacancies were 0.3 and 0.9 eV too high."}, "notes": ["It is in a supercell of 48 atoms that repeats every 10.3 Å.", "Its cell was run without spin, so no moment was looked for.", "An element's sites are numbered in the order in which the structure lists them.", "The values leave out spin–orbit coupling."], "caution": "Some of these results are doubtful; see the notes after them.", "structure": {"cell": {"a": 4.608, "c": 23.812}, "sites": [["Ba", "4e", 0, 0, 0.1196], ["Zn", "4d", 0, 0.5, 0.25], ["Bi", "4c", 0, 0.5, 0], ["Bi", "4e", 0, 0, 0.3197]], "relaxed_in": "r²SCAN+rVV10", "starting_structure": "a calculated one from the Materials Project"}, "values": {"formation_energy_with_its_atom_put_in_its_element_eV": 1.06, "the_same_with_no_atom_moved_eV": 1.25, "element_as": "rhombohedral Bi (space group R-3m)", "change_of_net_moment_muB": null}, "ground_state": {"method": "r²SCAN+rVV10", "program": "dft", "energy_above_hull_meV_per_atom": 1, "magnetic_order": "none"}, "notes_on_the_results": {"notes": ["Of the sites that DFT relaxed, the cheapest is Bi1. The energy with no atom moved is rough, since it adds the gain by relaxing as found on the relaxation's coarser k-points.", "Relaxing moves the nearest atoms: 4 Bi by 0.03 Å inwards on average; 4 Ba by 0.04 Å inwards.", "The final run's finer k-points lowered the vacancy's energy by 0.13 eV, which is included. A learned potential (PET-OMat) gave DFT its first guesses. It finds the crystal itself ready to distort, which may be its own error, so it didn't look for other minima, and one may be lower. Also relaxed: Bi2, 0.54 eV higher (its largest move is Zn's 0.52 Å and its shortest new contact is Zn–Zn at 2.59 Å). That comparison is only on the relaxation's coarser k-points.", "The crystal lies above a mixture that has elemental Bi, so Bi's chemical potential in it may be above the element's, which would raise the energy by as much."]}, "run_times": {"this_property": ["The learned potential PET-OMat, relaxations of a supercell with a vacancy (47 atoms, 2 defect positions): 41 s on 16 vCPUs (AMD EPYC).", "r²SCAN+rVV10 relaxation in a fixed cell, 4 runs (12 k-points): from 45 s (47 atoms, 5 steps) to 2.0 min (47 atoms, 12 steps) on 16 vCPUs (AMD EPYC), summing to 5.2 min.", "r²SCAN+rVV10 single point, 4 runs: from 19 s (8 atoms, 720 k-points) to 3.2 min (47 atoms, 120 k-points) on 16 vCPUs (AMD EPYC), summing to 4.5 min.", "r²SCAN+rVV10 single point (8 atoms, 72 k-points): 10 s on 4 vCPUs (AMD EPYC).", "Together these used 2.8 vCPU-hours.", "Its runs, timed or not, include those on the perfect crystal, but not any shared ones behind its element's energy."]}}